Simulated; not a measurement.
{"formula": "MgCdTe2", "space_group": "Cm", "property": "infrared spectrum", "method": {"name": "r²SCAN+rVV10, from the harmonic vibrations at Γ and the Born charges, with the response to a field in r²SCAN", "program": "dft", "known_error": "In our tests of r²SCAN on 200 measured infrared and Raman lines of 41 crystals, half of the frequencies were within 1.6% and nine in ten within 7%, soft ones worst, but no intensity was compared with a measurement."}, "notes": ["By symmetry, the optical modes are 14A′ + 7A″, seen in both Raman and infrared spectra.", "Only a few kinds of bond are examined in naming a mode's motion, so it may also stretch others.", "The lines are at their harmonic, transverse frequencies. Stability away from Γ wasn't calculated. Intensities are areas, averaged over directions and for a mole of the formula as it's written. A relative one has the largest as 100. Brackets give the direction of the field that is absorbed. Only the main shares of the kinetic energy are given.", "The values leave out spin–orbit coupling.", "The remaining notes are on the crystal's structure and ground state.", "The gap in r²SCAN+rVV10 is typically 20 to 30% too narrow, by our tests.", "With spin–orbit coupling a gap in r²SCAN+rVV10 is usually too narrow, so it needn't be nearer the real one than the gap without."], "caution": "Some of these results are doubtful; see the notes after them.", "structure": {"cell": {"a": 15.197, "b": 4.586, "c": 7.92, "beta": 100.07}, "sites": [["Mg", "2a", 0, 0, 0], ["Mg", "2a", 0.2507, 0, 0.7508], ["Cd", "2a", 0.5011, 0, 0.5003], ["Cd", "2a", 0.7504, 0, 0.2471], ["Te", "2a", 0.065, 0, 0.6922], ["Te", "2a", 0.3123, 0, 0.4398], ["Te", "2a", 0.5613, 0, 0.1826], ["Te", "2a", 0.814, 0, 0.9322]], "relaxed_in": "r²SCAN+rVV10", "starting_structure": "a calculated one from the Alexandria database"}, "values": {"infrared_active_lines": 21, "strongest_line_cm-1": 255, "its_intensity_km_per_mol": 139, "total_intensity_km_per_mol": 762, "highest_polar_longitudinal_frequency_cm-1": 279, "lines": [{"frequency_cm-1": 30, "symmetry": "A″ (∥ b)", "relative_intensity": 0, "raman_active": true, "kinetic_energy": "Cd 49%, Te 49%"}, {"frequency_cm-1": 32, "symmetry": "A′ (⊥ b)", "relative_intensity": 0, "raman_active": true, "kinetic_energy": "Te 59%, Cd 36%"}, {"frequency_cm-1": 42, "symmetry": "A″ (∥ b)", "relative_intensity": 0, "raman_active": true, "kinetic_energy": "Te 65%, Cd 24%"}, {"frequency_cm-1": 45, "symmetry": "A″ (∥ b)", "relative_intensity": 0, "raman_active": true, "kinetic_energy": "Te 79%"}, {"frequency_cm-1": 56, "symmetry": "A′ (⊥ b)", "relative_intensity": 0, "raman_active": true, "kinetic_energy": "Te 52%, Cd 42%"}, {"frequency_cm-1": 58, "symmetry": "A′ (⊥ b)", "relative_intensity": 2, "raman_active": true, "kinetic_energy": "Te 64%, Cd 26%"}, {"frequency_cm-1": 107, "symmetry": "A′ (⊥ b)", "relative_intensity": 3, "raman_active": true, "kinetic_energy": "Te 72%, Cd 26%"}, {"frequency_cm-1": 111, "symmetry": "A′ (⊥ b)", "relative_intensity": 2, "raman_active": true, "kinetic_energy": "Te 83%"}, {"frequency_cm-1": 120, "symmetry": "A′ (⊥ b)", "relative_intensity": 0, "raman_active": true, "kinetic_energy": "Te 89%"}, {"frequency_cm-1": 139, "symmetry": "A′ (⊥ b)", "relative_intensity": 33, "raman_active": true, "kinetic_energy": "Cd 53%, Te 47%", "motion": "stretches Cd–Te"}, {"frequency_cm-1": 140, "symmetry": "A″ (∥ b)", "relative_intensity": 41, "raman_active": true, "kinetic_energy": "Te 54%, Cd 46%", "motion": "stretches Cd–Te"}, {"frequency_cm-1": 141, "symmetry": "A′ (⊥ b)", "relative_intensity": 18, "raman_active": true, "kinetic_energy": "Cd 53%, Te 47%", "motion": "stretches Cd–Te"}, {"frequency_cm-1": 143, "symmetry": "A″ (∥ b)", "relative_intensity": 11, "raman_active": true, "kinetic_energy": "Te 55%, Cd 45%", "motion": "stretches Cd–Te"}, {"frequency_cm-1": 145, "symmetry": "A′ (⊥ b)", "relative_intensity": 38, "raman_active": true, "kinetic_energy": "Te 57%, Cd 43%", "motion": "stretches Cd–Te"}, {"frequency_cm-1": 147, "symmetry": "A′ (⊥ b)", "relative_intensity": 6, "raman_active": true, "kinetic_energy": "Te 59%, Cd 41%", "motion": "stretches Cd–Te"}, {"frequency_cm-1": 241, "symmetry": "A″ (∥ b)", "relative_intensity": 34, "raman_active": true, "kinetic_energy": "Mg 84%, Te 16%", "motion": "stretches Mg–Te"}, {"frequency_cm-1": 244, "symmetry": "A′ (⊥ b)", "relative_intensity": 66, "raman_active": true, "kinetic_energy": "Mg 85%, Te 15%", "motion": "stretches Mg–Te"}, {"frequency_cm-1": 246, "symmetry": "A″ (∥ b)", "relative_intensity": 91, "raman_active": true, "kinetic_energy": "Mg 84%, Te 16%", "motion": "stretches Mg–Te"}, {"frequency_cm-1": 249, "symmetry": "A′ (⊥ b)", "relative_intensity": 90, "raman_active": true, "kinetic_energy": "Mg 88%", "motion": "stretches Mg–Te"}, {"frequency_cm-1": 255, "symmetry": "A′ (⊥ b)", "relative_intensity": 100, "raman_active": true, "kinetic_energy": "Mg 91%", "motion": "stretches Mg–Te"}, {"frequency_cm-1": 264, "symmetry": "A′ (⊥ b)", "relative_intensity": 15, "raman_active": true, "kinetic_energy": "Mg 94%", "motion": "stretches Mg–Te"}]}, "ground_state": {"method": "r²SCAN+rVV10", "program": "dft", "energy_above_hull_meV_per_atom": 2, "magnetic_order": "none"}, "notes_on_the_results": {"notes": ["The second strongest line, at 246 cm⁻¹, is 91% as strong as the strongest, so a small error could make them change places.", "The Born charges, as means over directions and each element's atoms, are 1.93 for Mg, 2.15 for Cd and −2.04 for Te."]}, "run_times": {"this_property": ["r²SCAN+rVV10 finite-difference Γ-point phonons with their ground state (8 atoms, 72 k-points): 1.8 min on 16 vCPUs (AMD EPYC).", "r²SCAN DFPT permittivity and Born charges with their ground state (8 atoms, 72 k-points, further k-points of its own for the field's response): 49 s on 16 vCPUs (AMD EPYC).", "Together these used 42 vCPU-minutes."]}}